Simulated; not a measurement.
{"material": "Hf0.5Zr0.5O2 with Ga on 12.5% of the cation sites and compensating vacancies on 3.12% of the O sites, stress-free", "series": ["Hf0.5Zr0.5O2 with 4 X on cation sites and 2 anion vacancies, in a cell of 32 formula units, stress-free: the element X changes", "Hf0.5Zr0.5O2 with 2n Ga on cation sites and n anion vacancies, in a cell of 32 formula units, stress-free: the number n changes", "Fluorite oxides with 4 Ga on cation sites and 2 anion vacancies, in a cell of 32 formula units, stress-free: the host changes"], "method": "Plane-wave PAW DFT in our DFT code, with static nuclei, in a neutral periodic cell of 32 formula units, Hf14Zr14Ga4O62. Structures were searched with the learned potential PET-MAD, which also proposed the steps, and relaxed on r²SCAN+rVV10's forces at the k-point (¼, ¼, ¼). Values in r²SCAN, PBEsol and LDA are each relaxed again in that functional, on its own lattice, and HSE06's are single points on the r²SCAN+rVV10 structures. Energies, gaps and charges are taken on four k-points that include Γ, after a search for lower electronic states, which also tries spin in the main method, and in the others if the gap is narrow. A gap is between the last filled and the first empty level there, a defect's included. The smooth cutoff is centred at 570 eV, or 510 eV in HSE06. The cell's edges are free and its angles held, but for the monoclinic phase's own. The polar phase's long axis is a, its polar and spacer layers alternate along b, and its polar axis is c. Space groups are those of the pure oxides. Each phase was tested for a plateau by relaxing its atoms further, towards 0.001 eV/Å, and then its cell if they moved, and any fall of over 0.5 meV per formula unit was kept. The cations are in one fixed quasi-random arrangement. Coordinations are Hoppe's effective ones, with their weighted bond lengths. PET-MAD tried each compensating vacancy or guest anion on each site in turn, separately in each stress-free phase. With several such vacancies that reaches only a few of their arrangements, so a phase's lowest one may lie several to tens of meV per formula unit under the one that is given. The search for the tetragonal phase leans against forms in which Hf and Zr lose their eighth bond, and of two searches for a sevenfold phase, one that keeps it whole is preferred to one that half collapses. Two cells' levels are lined up by the mean electrostatic potential at their O atoms. There is no vibrational, surface or interface energy.", "known_errors": ["The checks against measurements give mean differences, for r²SCAN+rVV10 unless another method is named. Our marks were set beforehand. A value's is in brackets, and changes between compositions or stresses have to be within 50% of their size, with 80% going the right way.", "The polar phase's lattice constants, against measured ones of HfO2 with Ce, Y or Zr and of ZrO2: 0.6% off on 16 values (mark 1%). This met our marks.", "The HSE06 gap, against a film of Hf0.5Zr0.5O2: 6% too high on 1 value (mark 10%). This met our marks.", "The tetragonal phase's energy over the monoclinic's at 0 K, against the heats of that change in hot HfO2 and ZrO2: 28% too high on 2 values (mark 30%); the change is 98% off. This missed our marks.", "Whether the dopants with which one lab found a high remanent polarisation (Y, La, Sr, Ba, Nd, Sm and Er) favour polar over monoclinic HfO2, at 6.25%, more than those with a low one (Al, Ga, In, Mg, Co and Ni): 42 of 42 pairs go the right way. This met our marks. The order within either group wasn't tested.", "Which way HfO2's phases move with more Y, Sr, Ba, Mg or Ce, against experiment: 5 of 6 go the right way. This met our marks. The wrong one is Mg's.", "Other dopants weren't checked, nor the effects of vacancies or strain.", "VASP's r²SCAN+rVV10 differs by 6% on 23 energies (of 36 meV per formula unit on average).", "In undoped crystals, on 33 energies (of 47 meV per formula unit on average), the differences from the RPA are 6% for r²SCAN+rVV10, 33% for r²SCAN, 13% for PBEsol, 35% for LDA and 50% for HSE06.", "A doped cell's stress-free phases are searched twice, the second time harder. So a lower form may remain.", "Another quasi-random arrangement of the dopants changed 84 energies between phases by 24% on average, and 28 meV per formula unit at most."], "doubts": ["Some of these results are doubtful; see the notes after them."], "energy_over_the_polar_phase_meV_per_formula_unit": {"monoclinic (P2₁/c)": {"r²SCAN+rVV10": -36.7, "r²SCAN": -49.6, "PBEsol": -50.5, "LDA": -40.6, "HSE06": -60.0, "methods_agree_on_the_sign": "yes"}, "antipolar orthorhombic (Pbca)": {"r²SCAN+rVV10": 15.2, "r²SCAN": 23.5, "PBEsol": 17.6, "LDA": 13.5, "HSE06": 30.2, "methods_agree_on_the_sign": "yes"}, "tetragonal (P4₂/nmc)": {"r²SCAN+rVV10": -34.7, "r²SCAN": -28.5, "PBEsol": -31.7, "LDA": -43.5, "HSE06": -26.7, "methods_agree_on_the_sign": "yes"}}, "lowest_of_these": {"r²SCAN+rVV10": "monoclinic or tetragonal (within 2 meV)", "r²SCAN": "monoclinic", "PBEsol": "monoclinic", "LDA": "tetragonal", "HSE06": "monoclinic"}, "r²SCAN+rVV10_over_the_polar_phase_in_two_other_quasi_random_arrangements_searched_once_meV_per_formula_unit": [{"monoclinic": -30.4, "antipolar": 12.0, "tetragonal": -9.5}, {"monoclinic": -37.2, "antipolar": 9.5, "tetragonal": -17.6}], "changes": {"from": "Hf0.5Zr0.5O2, stress-free", "the monoclinic (P2₁/c) phase's energy over the polar phase's, in meV per formula unit": {"r²SCAN+rVV10": 2.2, "r²SCAN": 6.1, "PBEsol": 5.9, "LDA": 3.6, "HSE06": 5.6, "methods_agree_on_the_sign": "yes"}, "the antipolar orthorhombic (Pbca) phase's energy over the polar phase's, in meV per formula unit": {"r²SCAN+rVV10": 32.0, "r²SCAN": 36.5, "PBEsol": 31.6, "LDA": 29.4, "HSE06": 40.7, "methods_agree_on_the_sign": "yes"}, "the tetragonal (P4₂/nmc) phase's energy over the polar phase's, in meV per formula unit": {"r²SCAN+rVV10": -88.6, "r²SCAN": -84.9, "PBEsol": -82.2, "LDA": -82.7, "HSE06": -80.9, "methods_agree_on_the_sign": "yes"}, "the polar phase's gap, in eV": {"r²SCAN+rVV10": -0.3, "r²SCAN": -0.26, "PBEsol": -0.27, "LDA": -0.27, "HSE06": -0.3, "methods_agree_on_the_sign": "yes"}, "the polar phase's last filled and first empty levels, in eV": {"HSE06": [0.01, -0.29]}}, "phases": {"polar orthorhombic (Pca2₁)": {"search": "PET-MAD relaxed 355 starts, of which 132 kept this phase, and r²SCAN+rVV10 refined 10.", "r²SCAN+rVV10": {"a_b_c_A": [5.251, 5.015, 5.06], "volume_per_cation_site_A3": 33.32, "by_element": {"Ga": {"coordination": 5.1, "bond_A": 1.96, "bader_charge_e": 2.0}, "Hf": {"coordination": 6.4, "bond_A": 2.116, "bader_charge_e": 2.72}, "Zr": {"coordination": 6.4, "bond_A": 2.129, "bader_charge_e": 2.68}, "O": {"coordination": 3.2, "bond_A": 2.102, "bader_charge_e": -1.35}}, "mean_anion_shifts_from_fluorite_A": {"tetragonal_along_a": 0.381, "polar_along_c": 0.197, "antipolar_along_c": 0.235}, "rms_shift_from_the_pure_phase_A": 0.28}, "r²SCAN": {"a_b_c_A": [5.272, 5.027, 5.075]}, "PBEsol": {"a_b_c_A": [5.244, 5.013, 5.056]}, "LDA": {"a_b_c_A": [5.192, 4.975, 5.014]}, "gap_eV": {"r²SCAN+rVV10": 4.28, "r²SCAN": 4.32, "PBEsol": 3.76, "LDA": 3.78, "HSE06": 5.42}, "lowest_sites_found": [{"what": "anion vacancy", "bonded_sites": ["Ga", "Hf", "Zr"], "nearest_dopant_A": 2.1, "nearest_vacancy_A": 2.8}, {"what": "anion vacancy", "bonded_sites": ["Ga", "Zr", "Zr"], "nearest_dopant_A": 2.2, "nearest_vacancy_A": 2.8}]}, "monoclinic (P2₁/c)": {"search": "PET-MAD relaxed 171 starts, of which 165 kept this phase, and r²SCAN+rVV10 refined 7.", "r²SCAN+rVV10": {"a_b_c_A": [5.288, 5.098, 5.149], "angles_deg": [90.0, 90.0, 99.1], "volume_per_cation_site_A3": 34.26, "by_element": {"Ga": {"coordination": 5.0, "bond_A": 1.957, "bader_charge_e": 2.01}, "Hf": {"coordination": 6.6, "bond_A": 2.119, "bader_charge_e": 2.72}, "Zr": {"coordination": 6.4, "bond_A": 2.124, "bader_charge_e": 2.67}, "O": {"coordination": 3.3, "bond_A": 2.102, "bader_charge_e": -1.35}}}, "r²SCAN": {"a_b_c_A": [5.307, 5.115, 5.156], "angles_deg": [90.0, 90.0, 99.2]}, "PBEsol": {"a_b_c_A": [5.284, 5.098, 5.148], "angles_deg": [90.0, 90.0, 99.4]}, "LDA": {"a_b_c_A": [5.235, 5.053, 5.111], "angles_deg": [90.0, 90.0, 99.3]}, "gap_eV": {"r²SCAN+rVV10": 4.18, "r²SCAN": 4.22, "PBEsol": 3.72, "LDA": 3.71, "HSE06": 5.32}, "last_filled_and_first_empty_levels'_shifts_from_the_polar_phase_eV": {"HSE06": [0.02, -0.07]}, "lowest_sites_found": [{"what": "anion vacancy", "bonded_sites": ["Ga", "Hf", "Zr"], "nearest_dopant_A": 2.1, "nearest_vacancy_A": 5.6}, {"what": "anion vacancy", "bonded_sites": ["Ga", "Zr", "Zr"], "nearest_dopant_A": 2.0, "nearest_vacancy_A": 5.6}]}, "antipolar orthorhombic (Pbca)": {"search": "PET-MAD relaxed 171 starts, of which 170 kept this phase, and r²SCAN+rVV10 refined 18.", "r²SCAN+rVV10": {"a_b_c_A": [5.195, 4.997, 5.048], "volume_per_cation_site_A3": 32.76, "by_element": {"Ga": {"coordination": 5.5, "bond_A": 2.005, "bader_charge_e": 2.01}, "Hf": {"coordination": 6.5, "bond_A": 2.116, "bader_charge_e": 2.72}, "Zr": {"coordination": 6.7, "bond_A": 2.144, "bader_charge_e": 2.69}, "O": {"coordination": 3.3, "bond_A": 2.112, "bader_charge_e": -1.35}}}, "r²SCAN": {"a_b_c_A": [5.205, 5.012, 5.063]}, "PBEsol": {"a_b_c_A": [5.191, 4.994, 5.044]}, "LDA": {"a_b_c_A": [5.15, 4.954, 5.001]}, "gap_eV": {"r²SCAN+rVV10": 4.32, "r²SCAN": 4.35, "PBEsol": 3.81, "LDA": 3.79, "HSE06": 5.44}, "last_filled_and_first_empty_levels'_shifts_from_the_polar_phase_eV": {"HSE06": [0.01, 0.03]}, "lowest_sites_found": [{"what": "anion vacancy", "bonded_sites": ["Ga", "Hf", "Hf"], "nearest_dopant_A": 2.1, "nearest_vacancy_A": 2.9}, {"what": "anion vacancy", "bonded_sites": ["Ga", "Ga", "Hf", "Hf"], "nearest_dopant_A": 2.2, "nearest_vacancy_A": 2.9}]}, "tetragonal (P4₂/nmc)": {"search": "PET-MAD relaxed 187 starts, of which 185 kept this phase, and r²SCAN+rVV10 refined 18.", "r²SCAN+rVV10": {"a_b_c_A": [5.141, 5.045, 5.071], "volume_per_cation_site_A3": 32.88, "by_element": {"Ga": {"coordination": 4.3, "bond_A": 1.905, "bader_charge_e": 1.98}, "Hf": {"coordination": 6.5, "bond_A": 2.125, "bader_charge_e": 2.73}, "Zr": {"coordination": 6.8, "bond_A": 2.151, "bader_charge_e": 2.69}, "O": {"coordination": 3.2, "bond_A": 2.106, "bader_charge_e": -1.35}}, "rms_shift_from_the_pure_phase_A": 0.4, "share_of_Hf_and_Zr_with_eight_bonds_of_those_that_vacancies_allow": 0.43}, "r²SCAN": {"a_b_c_A": [5.162, 5.056, 5.083]}, "PBEsol": {"a_b_c_A": [5.135, 5.041, 5.068]}, "LDA": {"a_b_c_A": [5.087, 5.001, 5.027]}, "gap_eV": {"r²SCAN+rVV10": 4.24, "r²SCAN": 4.25, "PBEsol": 3.68, "LDA": 3.69, "HSE06": 5.38}, "last_filled_and_first_empty_levels'_shifts_from_the_polar_phase_eV": {"HSE06": [0.01, -0.03]}, "lowest_sites_found": [{"what": "anion vacancy", "bonded_sites": ["Ga", "Ga", "Hf", "Zr"], "nearest_dopant_A": 2.1, "nearest_vacancy_A": 3.2}, {"what": "anion vacancy", "bonded_sites": ["Ga", "Hf", "Hf", "Zr"], "nearest_dopant_A": 2.1, "nearest_vacancy_A": 3.2}]}, "non-polar orthorhombic (Pbcn)": {"search": "PET-MAD relaxed 403 starts, of which 112 kept this phase, and r²SCAN+rVV10 refined 17.", "not_found": "In r²SCAN+rVV10 it relaxed to a structure nearer to the tetragonal phase. It ended 0.34 Å rms from the pure tetragonal phase, with 2 atoms over 0.7 Å from its sites, and 20% of the way to the polar phase. That end lies at -8.6 meV per formula unit from the polar phase."}}, "r²SCAN+rVV10_structure_of_the_polar_phase": {"cell_A": [[10.503, 0.0, 0.0], [0.0, 10.03, 0.0], [0.0, 0.0, 10.121]], "fractional_positions": {"Ga": "0.0015 0.0031 0.0107; 0.2118 0.5016 0.2585; 0.5324 0.4970 0.5150; 0.5041 0.7102 0.7249", "Hf": "0.0176 0.0094 0.4957; 0.9768 0.2333 0.7499; 0.0092 0.5017 0.5014; 0.9905 0.7470 0.2438; 0.2623 0.2486 0.5032; 0.2587 0.7249 0.4706; 0.4907 0.2712 0.2737; 0.4793 0.2439 0.7558; 0.5251 0.5171 0.9876; 0.4910 0.7341 0.2500; 0.7176 0.0001 0.7563; 0.7623 0.2416 0.9972; 0.7637 0.2331 0.4978; 0.7707 0.7468 0.9953", "Zr": "0.9869 0.2399 0.2436; 0.0174 0.5093 0.9959; 0.9878 0.7490 0.7445; 0.2423 0.0144 0.2422; 0.2303 0.0253 0.7611; 0.2708 0.2691 0.0247; 0.2365 0.5125 0.7408; 0.2685 0.7320 0.9938; 0.5061 0.0204 0.0234; 0.5082 0.0040 0.4997; 0.7359 0.0064 0.2491; 0.7365 0.5063 0.2486; 0.7435 0.5059 0.7479; 0.7640 0.7409 0.4971", "O": "0.1440 0.1486 0.1285; 0.1160 0.1421 0.3749; 0.1262 0.1545 0.6254; 0.0895 0.1034 0.8789; 0.0723 0.4045 0.1708; 0.1775 0.4107 0.4299; 0.0630 0.4101 0.6807; 0.1858 0.4147 0.9210; 0.1450 0.6388 0.1256; 0.0995 0.6362 0.3729; 0.1406 0.6463 0.6180; 0.1159 0.6484 0.8711; 0.0831 0.9012 0.1466; 0.1758 0.8970 0.4013; 0.0855 0.9046 0.6621; 0.2865 0.8577 0.8385; 0.3973 0.1388 0.1455; 0.3631 0.1151 0.3851; 0.3769 0.0991 0.6354; 0.3516 0.1176 0.8969; 0.3231 0.3700 0.1901; 0.4289 0.3577 0.4438; 0.3141 0.3392 0.6819; 0.4346 0.3518 0.9277; 0.4099 0.6388 0.0941; 0.3365 0.6220 0.3268; 0.3922 0.6196 0.5978; 0.3801 0.6140 0.8528; 0.3404 0.8877 0.1107; 0.4177 0.8444 0.4153; 0.6401 0.1415 0.1262; 0.6132 0.1409 0.3781; 0.6280 0.1340 0.6292; 0.5995 0.1436 0.8818; 0.5711 0.4142 0.1662; 0.6725 0.3953 0.4184; 0.5677 0.4056 0.6840; 0.6896 0.4130 0.9250; 0.6481 0.6477 0.1223; 0.6032 0.6324 0.3748; 0.6424 0.6282 0.6169; 0.6212 0.6525 0.8641; 0.5690 0.9088 0.1865; 0.6756 0.9051 0.4288; 0.5437 0.8866 0.6789; 0.6626 0.9063 0.9343; 0.8900 0.1048 0.1131; 0.8656 0.1056 0.3696; 0.8826 0.0987 0.6183; 0.8390 0.1176 0.8599; 0.8200 0.3397 0.1731; 0.9262 0.3402 0.4222; 0.8187 0.3386 0.6680; 0.9352 0.3388 0.9250; 0.8937 0.6117 0.1236; 0.8590 0.6070 0.3749; 0.8896 0.6108 0.6243; 0.8696 0.6118 0.8741; 0.8242 0.8454 0.1720; 0.9294 0.8460 0.4205; 0.8126 0.8414 0.6795; 0.9343 0.8558 0.9203"}}, "notes_on_the_results": {"doubts": ["The cell that is listed as tetragonal is so only on average. It has distorted with the cell's own period, and only 43% of the Hf and Zr that could have eight bonds keep them. An undistorted tetragonal phase would lie higher."]}, "run_times": ["one phase's search with PET-MAD, and its r²SCAN+rVV10 relaxations in our DFT code, 15 runs (94 atoms): 1,116 to 3,636 s each on 4 vCPUs (AMD EPYC).", "one phase's search with PET-MAD, and its r²SCAN+rVV10 relaxations in our DFT code, 5 runs (94 atoms): 2,052 to 5,879 s each on 8 vCPUs (AMD EPYC, Intel Xeon).", "tighter r²SCAN+rVV10 relaxations of the phases in our DFT code, 12 runs (94 atoms): 59 to 151 s each on 8 vCPUs (AMD EPYC).", "r²SCAN+rVV10 single points in our DFT code, with a search for lower electronic states and Bader charges (94 atoms): 834 s on 16 vCPUs (AMD EPYC).", "the phases, bands and saddle relaxed again in r²SCAN, in our DFT code, with steps from PET-MAD (94 atoms): 1,207 s on 8 vCPUs (AMD EPYC).", "tighter r²SCAN relaxations of the phases in our DFT code (94 atoms): 254 s on 8 vCPUs (AMD EPYC).", "r²SCAN single points in our DFT code, with a search for lower electronic states (94 atoms): 323 s on 16 vCPUs (AMD EPYC).", "the phases, bands and saddle relaxed again in PBEsol, in our DFT code, with steps from PET-MAD (94 atoms): 610 s on 8 vCPUs (AMD EPYC).", "tighter PBEsol relaxations of the phases in our DFT code (94 atoms): 177 s on 8 vCPUs (AMD EPYC).", "PBEsol single points in our DFT code, with a search for lower electronic states (94 atoms): 99 s on 16 vCPUs (AMD EPYC).", "the phases, bands and saddle relaxed again in LDA, in our DFT code, with steps from PET-MAD (94 atoms): 623 s on 8 vCPUs (AMD EPYC).", "tighter LDA relaxations of the phases in our DFT code (94 atoms): 244 s on 8 vCPUs (AMD EPYC).", "LDA single points in our DFT code, with a search for lower electronic states (94 atoms): 99 s on 16 vCPUs (Intel Xeon).", "HSE06 single points in our DFT code, with a search for lower electronic states (94 atoms): 59 s on one H200.", "r²SCAN+rVV10 single points in our DFT code, with a search for lower electronic states, 2 runs (94 atoms): 141 to 146 s each on 8 vCPUs (AMD EPYC)."]}